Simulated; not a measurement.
{"formula": "LaFe4Sb12", "space_group": "Im-3", "property": "relaxed structure and ground state", "method": {"name": "vdW-DF3-opt2", "program": "VASP 6.6.1", "in_general": "The crystal is relaxed with density functional theory in VASP, a plane-wave PAW code, using vdW-DF3-opt2, a nonlocal van der Waals functional, with spin. DFT starts from a learned potential's guess (PET-MAD or PET-OMat) where that lies near the starting structure, and from the starting structure too where the guess goes far. A few collinear magnetic orders are tried wherever a moment survives, and the relaxation keeps the starting symmetry unless such an order lowers it. All this is at 0 K, for perfectly ordered crystals, without zero-point energy, spin–orbit coupling or a Hubbard U. VASP gives the energies, forces and stresses, and our own optimiser moves the atoms and the cell, with the stress corrected for the finite cutoff.", "caveats": ["This functional's exchange is a GGA's, which makes a magnetic insulator's gap far too narrow, or closes it. In our test rev-vdW-DF2 gave NiCl₂ 1.0 eV, where HSE06 gave 4.2."]}, "notes": ["This functional's exchange is a GGA's, which makes a magnetic insulator's gap far too narrow, or closes it. In our test rev-vdW-DF2 gave NiCl₂ 1.0 eV, where HSE06 gave 4.2."], "values": {"volume_Å3_per_atom": 22.43, "density_g_per_cm3": 7.94, "formation_energy_eV_per_atom": -0.236, "band_gap_eV": 0.0, "magnetic_order": "ferromagnetic", "net_spin_moment_μB_per_formula_unit": 0.94, "largest_atomic_spin_moment_μB": 0.29}, "structure": {"cell": {"a": 9.137}, "sites": [["La", "2a", 0, 0, 0], ["Fe", "8c", 0.25, 0.25, 0.25], ["Sb", "24g", 0, 0.1628, 0.3352]], "relaxed_in": "vdW-DF3-opt2", "starting_structure": "a calculated one from the Materials Project", "before_relaxation": {"space_group": "Im-3", "cell": {"a": 9.139}, "sites": [["La", "2a", 0, 0, 0], ["Fe", "8c", 0.25, 0.25, 0.25], ["Sb", "24g", 0, 0.1626, 0.3357]]}}, "notes_on_the_results": {"notes": ["Relaxed LaFe₄Sb₁₂: space group Im-3, 17 atoms in the primitive cell, 22.43 Å³ per atom, 7.94 g/cm³", "Neighbours: La has 12 Sb at 3.40 Å [distorted icosahedron]. Fe has 6 Sb at 2.54 Å [octahedron, angles 85 to 95°]. Sb has 2 Fe at 2.54 Å (128° apart), 2 Sb at 2.97 and 3.01 Å and 1 La at 3.40 Å. The shortest La–Fe distance is 3.96 Å.", "Formation energy: −0.236 eV per atom, from double hcp La (space group P6_3/mmc), ferromagnetic bcc Fe (space group Im-3m) and rhombohedral Sb (space group R-3m).", "Magnetism: undecided, since the lowest states are too close to rank with confidence. The results here are for one of them, which is ferromagnetic, with a net moment of 0.94 μB per formula unit (μ₀M = 0.029 T). The moments within atomic spheres, whose radii are about 0.4 of each atom's shortest bond and so grow with it, are La −0.04, Fe 0.29 μB. DFT often gives a metal weak moments that the real one lacks, so these may not be real.", "This is the lowest state found from ten collinear starts. On the structure relaxed from parallel spins, rougher runs with fewer k-points give the states these energies in meV per Fe, by the share of Fe–Fe pairs that are opposed: parallel, 0; 1/3 at 4.57 Å, +3.6; no moments, +5.4.", "Band gap (vdW-DF3-opt2): none, so it is a metal. Its Fermi level lies about 0.3 eV below a gap of about 0.4 eV, with 1 hole between them for every 17 atoms. The spin polarisation at the Fermi level, averaged over about 0.1 eV, is 87%, in favour of the minority spin."]}, "run_times": {"this_calculation": ["VASP, vdW-DF3-opt2 single point, 15 runs: from 1.7 min (17 atoms, 4×4×4 k-mesh, light settings) to 6.1 h (34 atoms, 54 k-points, spin-polarised) on 32 vCPUs, summing to 10 h.", "The learned potential PET-OMat, finite-difference Hessian to precondition DFT's relaxation, 2 runs: 12 s (17 atoms) and 13 s (34 atoms) on 4 vCPUs (AMD EPYC).", "VASP, vdW-DF3-opt2 relaxation (17 atoms, 4×4×4 k-mesh, spin-polarised, 3 steps): 9.8 min on 32 vCPUs (AMD EPYC).", "VASP, vdW-DF3-opt2 relaxation, unfinished (34 atoms, 32 k-points, spin-polarised): 5.0 h on 32 vCPUs (AMD EPYC).", "VASP, vdW-DF3-opt2 single point with band energies (17 atoms, 5×5×5 k-mesh, bands at 40 k-points, spin-polarised): 20 min on 32 vCPUs (AMD EPYC).", "Together these used 504 vCPU-hours."]}}